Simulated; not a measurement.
{"series": "Loss of NiPr2 from MMe3(NiPr2) as a radical, in the gas", "what_changes": "the central atom, M", "about": "These values are gathered from the members' own records, and the series may have further members that aren't given here. A pair of members is compared in the methods that have both. The methods disagree on it if two put it in opposite orders, each by more than any stated margin, and it's otherwise too close to tell if one is within that margin. Signs are counted likewise. A percentage is null where the mean size is within the margin. Agreement between methods doesn't show that they're right.", "quantities": [{"quantity": "the reaction's enthalpy at 298 K, in kJ/mol", "methods_and_checks": ["Single points, in Gaussian bases, on PBE0-D3(BJ) structures, with shared vibrational and spin–orbit terms. CCSD(T) is in a triple-zeta basis, with MP2's correction to quadruple zeta. A member may never have been made. The check that follows covers only the members that are marked as within it. On 36 measured main-group bond enthalpies (nearly all to H, halogens or alkyls, and none of them to Ga or In), ωB97M-V is off by a mean of 10 kJ/mol (3.1%), and passes the marks that were set beforehand."], "members": [{"member": "SiMe3(NiPr2)", "ωB97M-V": 392.1, "PBE0-D3(BJ)": 361.1, "r²SCAN-D4": 344.8, "ωB97M(2)": 389.5, "CCSD(T)": 385.6}, {"member": "GeMe3(NiPr2)", "ωB97M-V": 303.8, "PBE0-D3(BJ)": 287.9, "r²SCAN-D4": 270.9, "ωB97M(2)": 311.6, "CCSD(T)": 311.6}, {"member": "SnMe3(NiPr2)", "ωB97M-V": 261.5, "PBE0-D3(BJ)": 245.3, "r²SCAN-D4": 228.4, "ωB97M(2)": 267.8, "CCSD(T)": 267.9}], "agreement": {"margin": 4.0, "all methods": {"on_each_member's_sign": {"agree": 3, "disagree": 0}, "on_each_pair's_order": {"agree": 3, "disagree": 0}}, "PBE0-D3(BJ) against ωB97M-V": {"on_each_member's_sign": {"agree": 3, "disagree": 0}, "on_each_pair's_order": {"agree": 3, "disagree": 0}, "mean_difference": -21.0, "mean_absolute_difference_as_percent_of_the_mean_size": 6.6, "mean_absolute_difference_in_changes_between_members_as_percent_of_their_mean_size": 11.6}, "r²SCAN-D4 against ωB97M-V": {"on_each_member's_sign": {"agree": 3, "disagree": 0}, "on_each_pair's_order": {"agree": 3, "disagree": 0}, "mean_difference": -37.8, "mean_absolute_difference_as_percent_of_the_mean_size": 11.8, "mean_absolute_difference_in_changes_between_members_as_percent_of_their_mean_size": 11.0}, "ωB97M(2) against ωB97M-V": {"on_each_member's_sign": {"agree": 3, "disagree": 0}, "on_each_pair's_order": {"agree": 3, "disagree": 0}, "mean_difference": 3.83, "mean_absolute_difference_as_percent_of_the_mean_size": 1.7, "mean_absolute_difference_in_changes_between_members_as_percent_of_their_mean_size": 8.0}, "CCSD(T) against ωB97M-V": {"on_each_member's_sign": {"agree": 3, "disagree": 0}, "on_each_pair's_order": {"agree": 3, "disagree": 0}, "mean_difference": 2.57, "mean_absolute_difference_as_percent_of_the_mean_size": 2.2, "mean_absolute_difference_in_changes_between_members_as_percent_of_their_mean_size": 10.9}}}, {"quantity": "the length of the bond that breaks, in Å", "methods_and_checks": ["Relaxed in PBE0-D3(BJ), in the DFT code. On 33 measured gas-phase bond lengths, PBE0-D3(BJ) is off by a mean of 0.009 Å (0.5%), and passes the marks that were set beforehand."], "members": [{"member": "SiMe3(NiPr2)", "PBE0-D3(BJ)": 1.735}, {"member": "GeMe3(NiPr2)", "PBE0-D3(BJ)": 1.847}, {"member": "SnMe3(NiPr2)", "PBE0-D3(BJ)": 2.041}]}]}